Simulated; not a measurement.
{"formula": "LaIr2Al2", "space_group": "I4/mmm", "property": "relaxed structure and formation energy", "method": {"name": "r²SCAN", "program": "our DFT code", "known_error": "On alloys and other crystals with few anions or none in our tests, it missed measured formation enthalpies by 0.05 eV per atom and volumes by 1.5% on average. Its competing phases and elements may have used any of our builds. Put on one zero, their energies agreed within 0.13 meV per atom in nine of ten, but about one magnetic run in fifty ended in another state."}, "notes": ["A learned potential took the relaxation's first steps, and DFT finished it. No distortion of lower symmetry was looked for, except any that an order of spins or orbitals brings, so the crystal may be unstable against one.", "The values with spin–orbit coupling rest on a further run, with no atom moved. All the others leave it out. In our tests on six compounds, our DFT code and VASP differed by 0.01 eV per atom on average in the coupling's effect on the formation energy.", "The hull is built from a list of measured and predicted phases of these elements, in the same method. Most of those were relaxed by a learned potential and then loosely by DFT, which in a few left the potential's cell as it was.", "In our tests the cohesive energies of 22 transition metals missed by 0.4 eV per atom on average, and a compound carries its elements' errors in proportion.", "The states at the Fermi level are averaged over about 0.1 eV.", "The formation energy is relative to double hcp La, fcc Ir and fcc Al."], "values": {"formation_energy_eV_per_atom": -0.929, "energy_above_hull_meV_per_atom": 37, "cohesive_energy_eV_per_atom": 6.0, "band_gap_eV": 0.0, "states_at_fermi_level_per_eV_per_atom": 0.54, "unenhanced_sommerfeld_coefficient_mJ_per_K2_per_mol_of_atoms": 1.26, "density_g_per_cm3": 10.14, "volume_Å3_per_atom": 18.91, "magnetic_order": "none", "formation_energy_with_spin_orbit_eV_per_atom": -0.912, "band_gap_with_spin_orbit_eV": 0.0, "states_at_fermi_level_with_spin_orbit_per_eV_per_atom": 0.54, "dimensions_of_bonding": 3, "is_polar": false, "nearest_neighbours_Å": {"Ir–Al": 2.52, "La–Ir": 3.18}, "neighbours": {"La": "8 Ir at 3.18 Å and 8 Al at 3.51 Å", "Ir": "4 Al at 2.52 Å, 1 Ir at 2.74 Å and 4 La at 3.18 Å", "Al": "4 Ir at 2.52 Å, 4 Al at 2.87 Å and 4 La at 3.51 Å [distorted cuboctahedron]"}, "lowest_mixture_of_other_formulas": [{"formula": "LaIrAl", "space_group": "Pnma", "share_of_atoms": 0.6, "formation_energy_eV_per_atom": -0.888, "structure_is_by_analogy": true}, {"formula": "IrAl", "space_group": "Pm-3m", "share_of_atoms": 0.4, "formation_energy_eV_per_atom": -1.037, "structure_is_from": "the Materials Project"}], "energy_above_that_mixture_meV_per_atom": 19}, "structure": {"cell": {"a": 4.059, "c": 11.477}, "sites": [["La", "2a", 0, 0, 0], ["Ir", "4e", 0, 0, 0.3807], ["Al", "4d", 0, 0.5, 0.25]], "relaxed_in": "r²SCAN", "before_relaxation": {"source": "a calculated one from the Open Quantum Materials Database", "space_group": "I4/mmm", "cell": {"a": 4.095, "c": 11.478}, "sites": [["La", "2a", 0, 0, 0], ["Ir", "4e", 0, 0, 0.3811], ["Al", "4d", 0, 0.5, 0.25]]}}, "notes_on_the_results": {"notes": ["The crystal lies 37 meV per atom above another structure of this formula, one from OQMD in space group P4/nmm. That structure has a formation energy of −0.966 eV per atom and 18.9 Å³ per atom, and is listed with 10 atoms in its primitive cell. On its own mesh of k-points, that structure's gap is zero in r²SCAN.", "No lower state came from starting with parallel or opposed spins."]}, "run_times": {"relaxation_and_ground_state": ["The learned potential PET-MAD, first guess at the structure, which DFT may not use (5 atoms): 11 s on 4 vCPUs (AMD EPYC).", "Our DFT code, r²SCAN single point, 12 runs: from 6 s (5 atoms, 400 k-points, light settings) to 18 s (10 atoms, 200 k-points, spin-polarised, light settings) on 4 vCPUs (Intel Xeon), summing to 2.3 min.", "Our DFT code, r²SCAN relaxation (5 atoms, 400 k-points, 7 steps): 15 s on 4 vCPUs (Intel Xeon).", "Our DFT code, r²SCAN single point with band energies (5 atoms, 512 k-points, bands at 187 k-points): 14 s on 4 vCPUs (Intel Xeon).", "Our DFT code, r²SCAN single point with density of states (5 atoms, 243 k-points, 1,944-point k-mesh for the density of states): 10 s on 4 vCPUs (Intel Xeon).", "Our DFT code, r²SCAN+SOC single point with density of states (5 atoms, 243 k-points, 1,944-point k-mesh for the density of states): 16 s on 16 vCPUs (Intel Xeon).", "Together these used 17 vCPU-minutes."]}}